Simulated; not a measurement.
{"material": "amorphous Si₈₇Al₁₃ oxynitride with 22% N", "nominal_atomic_percent": {"Al": 4.74, "N": 13.98, "O": 49.57, "Si": 31.71}, "how_its_cells_were_made": "The learned potential PET-MAD-S 1.6 cooled 6 melts of about 100 atoms (starting temperature 3700 to 4500 K) at 81 to 99 K/ps, with its pressure corrected to DFT's, to 45% of their starting temperature, and then to 300 K in a few ps. VASP, in r²SCAN+rVV10 without spin, then relaxed each glass's atoms and volume at 0 K. Springs kept the hot anions from pairing. So fast a quench leaves more disorder than a real glass has, and the composition may really crystallise or unmix.", "cell": "Number 2 of 6. One cell's values scatter about the glass's.", "atoms_in_the_cell": {"Al": 5, "N": 13, "O": 48, "Si": 30}, "structure": {"method": "A learned potential's quench, last relaxed in r²SCAN+rVV10 by our DFT code.", "cubic_cell_side_angstrom": 10.878, "positions_angstrom": {"Al": [[0.5, 7.45, 1.53], [2.02, 10.45, 0.33], [4.63, 3.48, 1.29], [10.18, 9.99, 0.81], [5.78, 9.5, 8.4]], "N": [[1.29, 0.41, 4.24], [7.02, 4.79, 9.82], [0.61, 6.31, 3.04], [6.06, 10.17, 10.15], [1.41, 7.22, 5.81], [3.26, 1.98, 8.07], [2.92, 7.21, 7.74], [5.54, 8.21, 2.84], [9.91, 8.17, 0.8], [9.89, 3.63, 6.18], [2.99, 9.57, 3.67], [0.5, 10.68, 10.41], [4.64, 2.98, 10.36]], "O": [[7.71, 4.67, 1.73], [5.67, 2.66, 2.39], [10.02, 6.25, 5.31], [7.7, 3.68, 4.35], [10.04, 10.09, 8.05], [2.99, 3.57, 1.78], [5.49, 7.82, 8.25], [1.91, 2.65, 10.42], [8.72, 10.36, 4.98], [1.13, 9.61, 1.73], [5.78, 1.7, 6.74], [9.36, 5.85, 10.17], [4.6, 5.27, 8.7], [1.03, 3.44, 3.82], [7.52, 6.37, 3.72], [3.97, 7.55, 5.01], [3.43, 0.61, 10.61], [3.23, 7.32, 2.25], [7.21, 1.34, 8.92], [7.41, 7.02, 0.49], [4.6, 10.51, 7.73], [0.2, 7.72, 8.3], [8.99, 8.32, 6.69], [8.44, 1.68, 6.73], [0.52, 5.34, 7.49], [8.93, 0.01, 10.27], [7.21, 1.36, 0.72], [8.12, 8.84, 3.01], [9.92, 1.92, 3.98], [8.62, 8.19, 9.28], [3.49, 9.3, 0.47], [9.09, 3.49, 8.77], [5.35, 5.07, 0.67], [10.55, 1.6, 8.35], [0.5, 4.19, 1.34], [5.09, 0.2, 1.69], [7.18, 10.22, 7.2], [9.65, 4.45, 3.44], [6.87, 8.43, 5.24], [7.23, 0.57, 3.22], [8.74, 5.69, 7.59], [1.07, 1.72, 1.93], [4.14, 7.09, 10.36], [9.65, 10.76, 2.31], [2.6, 9.58, 6.25], [1.69, 7.3, 0.27], [0.23, 8.66, 3.92], [3.71, 0.94, 5.54]], "Si": [[7.98, 4.92, 3.29], [1.65, 3.04, 1.09], [4.25, 1.1, 7.11], [8.47, 10.38, 3.34], [7.09, 1.05, 7.34], [4.28, 6.88, 8.73], [9.56, 2.58, 7.53], [3.31, 2.14, 9.67], [0.65, 1.82, 3.53], [2.9, 7.98, 6.14], [4.04, 8.17, 3.46], [8.53, 4.98, 9.06], [10.34, 0.26, 9.23], [9.26, 3.22, 4.65], [1.31, 9.77, 3.36], [1.26, 6.79, 7.47], [7.97, 9.32, 5.96], [10.0, 5.29, 6.63], [8.88, 7.36, 10.67], [2.77, 10.66, 5.02], [6.91, 7.94, 3.64], [0.39, 4.66, 2.89], [6.31, 1.23, 2.08], [7.33, 0.46, 10.28], [0.34, 7.12, 4.54], [5.35, 4.4, 9.82], [6.96, 5.48, 0.53], [3.2, 7.62, 0.66], [9.71, 8.52, 8.11], [4.71, 10.47, 0.26]]}}, "density": {"method": "The volume that VASP's r²SCAN+rVV10 gave after the learned potential's quench.", "known_error": "It was 4% from the measured density (root mean square) in 45 oxide glasses and dense films.", "g_per_cm3": 2.49}, "thermal_conductivity": {"method": "Calculated by the harmonic theory of Allen and Feldman, in r²SCAN+rVV10 without spin, by our plane-wave PAW DFT code. That relaxed the cell's atoms again at its volume, to 0.003 eV/Å, and found its force constants by perturbation theory, at 500 eV and Γ. They were interpolated to 4×4×4 wavevectors, with the long-ranged forces of the Born charges. A mode's diffusivity sums its couplings to the others by the heat flux, and we gave that sum's delta function a Gaussian's standard deviation of 1.7 meV, which is four spacings of the lower half of the modes. The modes have Bose–Einstein statistics, and the structure is frozen at every temperature. Anharmonicity, the long free paths of sound waves, any electrons' heat and a film's interfaces are left out.", "known_error": "It usually reads low, and it failed its check on films. For about 55 bulk oxide glasses at room temperature, it gave a median 0.8 of the measured value, and 0.65 to 1.1 for eight in ten. About a quarter of those were measured as diffusivities, which we multiplied by our own heat capacities. For 19 oxide and nitride films the median was 0.8 too, but that range was 0.5 to 1.6, and it predicted the changes between one laboratory's films no better than assuming none. In–Zn and In–Ga–Zn oxides read 0.45 to 0.75, and no oxide of Hf or Zr could be checked. Other temperatures are nearly unchecked, and the cold values can be much lower still, as Si₃N₄'s was at 100 K.", "at_300_k_w_per_m_k": 0.932, "along_x_y_and_z_at_300_k_w_per_m_k": [0.917, 0.911, 0.968], "by_temperature_w_per_m_k": {"100 K": 0.41, "150 K": 0.601, "200 K": 0.743, "250 K": 0.85, "300 K": 0.932, "400 K": 1.05, "500 K": 1.12, "600 K": 1.16}}, "dielectric_response": {"method": "Perturbation theory in r²SCAN+rVV10 by our DFT code, on a shifted 2×2×2 mesh, with the ions' part from the harmonic modes at Γ. One soft mode can dominate that part in a cell.", "known_error": "These weren't themselves checked against measurements. In 356 oxide cells both constants were a median 2% above those of a method in VASP, whose static constant erred by about 25% against measured oxides. That one was 1.6 to 1.8 times too high for five of nine films with much La or Zr, and only 0.4 to 0.6 of the four highest measured constants, those of Nb₂O₅, SrTa₂O₆, LaLuO₃ and a bismuth borate.", "electronic_dielectric_constant": 2.56, "static_dielectric_constant": 5.3, "mean_born_charges_e": {"Al": 2.63, "N": -1.99, "O": -1.7, "Si": 3.14}}, "run_times": ["r²SCAN+rVV10 relaxation, perturbation theory with a field and Allen–Feldman sums in our DFT code (96 atoms): 388 s on 16 vCPUs (AMD EPYC)."]}